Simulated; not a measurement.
{"formula": "Pd4Cu3Ge2", "space_group": "C2/m", "property": "relaxed structure and formation energy", "method": {"name": "r²SCAN", "program": "dft", "known_error": "On alloys and other crystals with few anions or none in our tests, it missed measured formation enthalpies by 0.05 eV per atom and volumes by 1.5% on average. Its competing phases and elements may have used any of our builds. Put on one zero, their energies agreed within 0.13 meV per atom in nine of ten, but about one magnetic run in fifty ended in another state."}, "notes": ["The hull is built from a list of measured and predicted phases of these elements, in the same method. Most of those were relaxed by a learned potential and then loosely by DFT, which in a few left the potential's cell as it was.", "In our tests the cohesive energies of 22 transition metals missed by 0.4 eV per atom on average, and a compound carries its elements' errors in proportion.", "The states at the Fermi level are averaged over about 0.1 eV.", "A label such as Pd1 counts that element's sites, in the structure's order.", "The formation energy is relative to fcc Pd (ferromagnetic in r²SCAN, unlike the real metal; the moments lower that metal by about 10 meV per Pd atom), fcc Cu and diamond Ge.", "Our list of phases has no other structure of this formula, so none was compared."], "values": {"formation_energy_eV_per_atom": -0.271, "energy_above_hull_meV_per_atom": 77, "cohesive_energy_eV_per_atom": 4.25, "band_gap_eV": 0.0, "states_at_fermi_level_per_eV_per_atom": 0.28, "unenhanced_sommerfeld_coefficient_mJ_per_K2_per_mol_of_atoms": 0.65, "density_g_per_cm3": 10.26, "volume_Å3_per_atom": 13.69, "magnetic_order": "none", "dimensions_of_bonding": 3, "is_polar": false, "nearest_neighbours_Å": {"Cu–Ge": 2.49, "Pd–Ge": 2.55, "Pd–Cu": 2.58}, "neighbours": {"Pd1": "3 Ge (2 at 2.55 and 1 at 2.64 Å), 6 Cu at 2.60 to 2.76 Å and 3 Pd at 2.83 Å", "Pd2": "4 Ge (2 at 2.55, 1 at 2.71 and 1 at 2.74 Å), 4 Cu (1 at 2.58, 2 at 2.66 and 1 at 2.79 Å) and 4 Pd (2 at 2.83 and 2 at 2.85 Å)", "Cu1": "8 Pd (2 at 2.58, 2 at 2.60 and 4 at 2.66 Å) and 4 Ge at 2.87 Å [cuboctahedron]", "Cu2": "3 Ge (1 at 2.49 and 2 at 2.94 Å), 3 Cu (1 at 2.50 and 2 at 2.53 Å) and 6 Pd at 2.69 to 2.79 Å [cuboctahedron]", "Ge": "5 Cu (1 at 2.49, 2 at 2.87 and 2 at 2.94 Å) and 7 Pd at 2.55 to 2.74 Å"}, "shortest_distances_of_other_pairs_Å": {"Ge–Ge": 3.96}, "lowest_mixture_of_other_formulas": [{"formula": "Pd2Ge", "space_group": "P-62m", "share_of_atoms": 0.667, "formation_energy_eV_per_atom": -0.522, "structure_is_from": "the Materials Project"}, {"formula": "Cu", "share_of_atoms": 0.333}], "energy_above_that_mixture_meV_per_atom": 77}, "structure": {"cell": {"a": 7.848, "b": 3.96, "c": 8.025, "beta": 98.76}, "sites": [["Pd", "4i", 0.0057, 0, 0.3246], ["Pd", "4i", 0.3252, 0, 0.1159], ["Cu", "2a", 0, 0, 0], ["Cu", "4i", 0.339, 0, 0.4658], ["Ge", "4i", 0.3306, 0, 0.775]], "relaxed_in": "r²SCAN", "before_relaxation": {"source": "a calculated one from the Alexandria database", "space_group": "C2/m", "cell": {"a": 7.959, "b": 3.978, "c": 8.175, "beta": 98.87}, "sites": [["Pd", "4i", 0.0055, 0, 0.3252], ["Pd", "4i", 0.3246, 0, 0.1158], ["Cu", "2a", 0, 0, 0], ["Cu", "4i", 0.3396, 0, 0.4659], ["Ge", "4i", 0.3318, 0, 0.7758]]}}, "notes_on_the_results": {"notes": ["DFT reaches this structure both by itself and after a learned potential has taken the relaxation's first steps. No distortion of lower symmetry was looked for, except any that an order of spins or orbitals brings, so the crystal may be unstable against one.", "No lower state came from starting with parallel spins."]}, "run_times": {"relaxation_and_ground_state": ["The learned potential PET-MAD, first guess at the structure, which DFT may not use (9 atoms): 18 s on 4 vCPUs (AMD EPYC).", "r²SCAN single point, 3 runs (9 atoms): from 11 s (80 k-points, spin-polarised) to 14 s (300 k-points, light settings) on 4 vCPUs (AMD EPYC), summing to 36 s.", "r²SCAN single point, 3 runs (9 atoms): from 7 s to 14 s (both of those: 300 k-points, spin-polarised, light settings) on 16 vCPUs, summing to 32 s.", "r²SCAN relaxation, 4 runs (9 atoms): from 12 s (128 k-points, 5 steps) to 24 s (300 k-points, 7 steps) on 16 vCPUs, summing to 76 s.", "r²SCAN single point with band energies (9 atoms, 384 k-points, bands at 548 k-points): 18 s on 16 vCPUs (AMD EPYC).", "Together these used 37 vCPU-minutes."]}}